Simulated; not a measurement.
{"material": "amorphous Sn₃₉Al₃₁Ga₃₀ oxide", "nominal_atomic_percent": {"Al": 11.5, "Ga": 11.13, "O": 62.89, "Sn": 14.47}, "how_its_cells_were_made": "The learned potential PET-MAD-S 1.6 cooled 6 melts of about 98 atoms (starting temperature 3300 to 3800 K) at 72 to 83 K/ps, with its pressure corrected to DFT's, to 45% of their starting temperature, and then to 300 K in a few ps. VASP, in r²SCAN+rVV10 without spin, then relaxed each glass's atoms and volume at 0 K. Springs kept the hot anions from pairing. So fast a quench leaves more disorder than a real glass has, and the composition may really crystallise or unmix.", "cell": "Number 5 of 6. One cell's values scatter about the glass's.", "atoms_in_the_cell": {"Al": 11, "Ga": 11, "O": 61, "Sn": 14}, "structure": {"method": "A learned potential's quench, last relaxed in r²SCAN+rVV10 by our DFT code.", "cubic_cell_side_angstrom": 10.344, "positions_angstrom": {"Al": [[5.01, 8.27, 5.21], [6.18, 2.51, 2.74], [10.29, 1.41, 0.67], [2.81, 6.02, 5.4], [9.37, 3.6, 2.61], [3.49, 4.23, 0.89], [7.79, 0.19, 0.59], [6.24, 5.82, 9.95], [1.71, 2.69, 3.07], [5.27, 6.07, 6.97], [3.16, 8.66, 7.38]], "Ga": [[5.3, 9.47, 2.12], [0.02, 4.26, 5.46], [8.3, 6.15, 2.02], [7.43, 3.61, 5.19], [5.44, 0.47, 7.23], [10.04, 1.44, 5.12], [4.89, 8.22, 9.57], [0.14, 9.25, 7.64], [8.72, 9.2, 2.89], [1.91, 1.38, 6.95], [7.72, 6.57, 4.98]], "O": [[5.39, 6.65, 8.6], [1.47, 0.7, 5.15], [7.44, 3.25, 8.93], [5.14, 0.89, 2.88], [7.82, 3.21, 3.29], [8.86, 2.69, 6.04], [8.8, 8.58, 7.26], [5.92, 9.83, 5.45], [5.07, 8.05, 3.4], [10.09, 3.47, 8.54], [2.39, 7.24, 4.06], [8.8, 0.32, 4.45], [3.55, 9.41, 5.46], [4.1, 1.6, 6.27], [3.13, 2.6, 4.09], [0.25, 8.89, 3.31], [10.26, 0.72, 7.15], [7.3, 0.78, 7.17], [8.74, 7.78, 1.46], [1.1, 5.96, 7.74], [3.87, 7.2, 6.33], [1.41, 8.43, 6.56], [3.81, 2.4, 0.54], [3.39, 4.75, 6.76], [1.93, 4.05, 2.04], [5.16, 3.94, 2.17], [8.32, 8.19, 4.46], [8.69, 5.1, 5.44], [7.81, 6.12, 9.0], [7.51, 4.95, 0.84], [2.8, 9.82, 3.05], [5.09, 1.34, 8.85], [3.41, 5.93, 1.69], [7.28, 9.23, 9.78], [4.22, 5.35, 4.41], [3.01, 7.87, 9.02], [10.05, 6.04, 10.3], [1.39, 0.32, 10.34], [1.46, 7.59, 1.25], [9.01, 1.04, 9.74], [6.04, 4.5, 6.37], [9.84, 5.34, 2.71], [5.92, 2.61, 4.59], [2.51, 10.25, 7.96], [7.11, 9.74, 2.1], [6.29, 7.16, 5.92], [4.87, 9.17, 7.87], [2.39, 2.32, 8.51], [1.38, 5.21, 4.7], [7.02, 5.96, 3.36], [5.02, 4.51, 9.97], [1.2, 3.12, 6.38], [5.73, 7.05, 0.81], [4.36, 9.62, 0.45], [9.45, 10.32, 1.46], [9.68, 3.09, 0.97], [1.07, 1.36, 2.17], [0.1, 2.96, 3.93], [2.34, 4.89, 9.9], [6.83, 1.76, 1.09], [0.17, 8.44, 9.28]], "Sn": [[4.41, 3.58, 5.45], [5.78, 2.73, 10.07], [8.93, 4.46, 9.82], [3.25, 0.85, 9.7], [1.78, 4.15, 8.1], [8.65, 7.8, 9.71], [7.85, 9.6, 5.87], [1.48, 6.77, 9.62], [1.28, 9.6, 1.71], [1.69, 9.0, 4.66], [1.55, 5.99, 2.65], [8.76, 1.95, 7.99], [5.13, 6.05, 2.65], [3.88, 0.75, 4.36]]}}, "density": {"method": "The volume that VASP's r²SCAN+rVV10 gave after the learned potential's quench.", "known_error": "It was 4% from the measured density (root mean square) in 45 oxide glasses and dense films.", "g_per_cm3": 5.55}, "thermal_conductivity": {"method": "Calculated by the harmonic theory of Allen and Feldman, in r²SCAN+rVV10 without spin, by our plane-wave PAW DFT code. That relaxed the cell's atoms again at its volume, to 0.003 eV/Å, and found its force constants by perturbation theory, at 500 eV and Γ. They were interpolated to 4×4×4 wavevectors, with the long-ranged forces of the Born charges. A mode's diffusivity sums its couplings to the others by the heat flux, and we gave that sum's delta function a Gaussian's standard deviation of 1.3 meV, which is four spacings of the lower half of the modes. The modes have Bose–Einstein statistics, and the structure is frozen at every temperature. Anharmonicity, the long free paths of sound waves, any electrons' heat and a film's interfaces are left out.", "known_error": "It usually reads low, and it failed its check on films. For about 55 bulk oxide glasses at room temperature, it gave a median 0.8 of the measured value, and 0.65 to 1.1 for eight in ten. About a quarter of those were measured as diffusivities, which we multiplied by our own heat capacities. For 19 oxide and nitride films the median was 0.8 too, but that range was 0.5 to 1.6, and it predicted the changes between one laboratory's films no better than assuming none. In–Zn and In–Ga–Zn oxides read 0.45 to 0.75, and no oxide of Hf or Zr could be checked. Other temperatures are nearly unchecked, and the cold values can be much lower still, as Si₃N₄'s was at 100 K.", "at_300_k_w_per_m_k": 0.907, "along_x_y_and_z_at_300_k_w_per_m_k": [0.917, 0.912, 0.892], "by_temperature_w_per_m_k": {"100 K": 0.431, "150 K": 0.609, "200 K": 0.741, "250 K": 0.837, "300 K": 0.907, "400 K": 0.995, "500 K": 1.04, "600 K": 1.07}}, "dielectric_response": {"method": "Perturbation theory in r²SCAN+rVV10 by our DFT code, on a shifted 2×2×2 mesh, with the ions' part from the harmonic modes at Γ. One soft mode can dominate that part in a cell.", "known_error": "These weren't themselves checked against measurements. In 356 oxide cells both constants were a median 2% above those of a method in VASP, whose static constant erred by about 25% against measured oxides. That one was 1.6 to 1.8 times too high for five of nine films with much La or Zr, and only 0.4 to 0.6 of the four highest measured constants, those of Nb₂O₅, SrTa₂O₆, LaLuO₃ and a bismuth borate.", "electronic_dielectric_constant": 3.77, "static_dielectric_constant": 14.3, "mean_born_charges_e": {"Al": 2.97, "Ga": 3.11, "O": -2.02, "Sn": 4.03}}, "run_times": ["r²SCAN+rVV10 relaxation, perturbation theory with a field and Allen–Feldman sums in our DFT code (97 atoms): 590 s on 16 vCPUs (AMD EPYC)."]}